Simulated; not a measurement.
{"formula": "NiIrO4", "space_group": "Cmmm", "property": "surface energy and work function", "of": {"face": "(1 0 0)", "termination": "O, with NiIrO2 at 1.85 Å beneath it as cut"}, "method": {"name": "r²SCAN on a slab", "program": "dft", "known_error": "In our r²SCAN tests on four faces of Fe and Ni, work functions were 0.25 to 1.0 eV too low, and Fe's mean surface energy matched measurement; other magnets' are untested."}, "notes": ["The slab was started in the crystal's magnetic order, and no other was tried at the face.", "The surface stress is rough: in our test on one face of a metal, it went from 0.8 to 1.9 N/m with the mesh and the thickness.", "The moments are sizes, for each element's outermost atoms, however deep those lie. Each is within a sphere whose radius is about 0.4 of its atom's shortest bond, so a change in that bond at the face changes the value by that alone.", "The cut isn't flat, but goes round some atoms.", "The cut breaks 20.3 Ni–O (1.97 Å) bonds per nm², for the two new faces together.", "The slab's atoms weren't shaken in DFT, so any distortion that orders the orbitals at the face may have been missed. In our tests with a U on six faces whose ions have a choice of orbitals, shaking lowered two surface energies, by 12 and 23%.", "The slab is bare and stoichiometric. A learned potential (PET-OMat) chose its cut and starting positions, from which r²SCAN relaxed it. A reconstruction may have been missed, and no other thickness was tried.", "The values leave out spin–orbit coupling.", "The remaining notes are on the crystal's structure and ground state.", "Without a U, r²SCAN can turn an insulating oxide or halide with moments into a metal.", "r²SCAN can give a metal moments that are too large, or that the real one lacks, and can choose the wrong order."], "caution": "Some of these results are doubtful; see the notes after them.", "structure": {"cell": {"a": 6.186, "b": 6.419, "c": 3.067}, "sites": [["Ni", "2a", 0, 0, 0], ["Ir", "2c", 0.5, 0, 0.5], ["O", "4h", 0.2004, 0, 0.5], ["O", "4i", 0, 0.3074, 0]], "relaxed_in": "r²SCAN", "starting_structure": "a calculated one, made by putting other elements into a structure from the Materials Project or the Crystallography Open Database and relaxing it with the learned potential PET-OMat", "slab": {"atoms": 24, "thickness_A": 12.4, "surface_cell": {"a": 3.07, "b": 6.42, "gamma": 90.0}}}, "values": {"surface_energy_J_per_m2": 1.53, "work_function_eV": 6.82, "tensile_surface_stress_averaged_over_directions_N_per_m": 1.1, "outer_atoms_move_out_from_slab_middle_A": {"O": 0.04}, "moment_within_spheres_of_topmost_atoms_μB": {"Ni": 1.51}, "their_moment_within_spheres_in_the_crystal_μB": {"Ni": 1.47}}, "ground_state": {"method": "r²SCAN", "program": "dft", "energy_above_hull_meV_per_atom": 3, "magnetic_order": "antiferromagnetic"}, "notes_on_the_results": {"notes": ["In r²SCAN+U (U = 2.4 eV on Ni) the crystal is a metal. Here it's relaxed and cut without the U, which our slabs keep only for closed shells, or for magnets with a clear gap. The slab's d or f electrons may still have settled in other orbitals than the crystal's, which isn't checked directly.", "The remaining notes are on the crystal's structure and ground state.", "Spin–orbit coupling takes the ground state's density of states at the Fermi level from 0.26 to 0.14 per eV per atom."]}, "run_times": {"this_property": ["The learned potential PET-OMat, first guess at the structure, which DFT may not use (12 atoms): 8 s on 4 vCPUs (Intel Xeon).", "The learned potential PET-OMat, screening and relaxations of candidate slabs, 3 runs (at most 96 atoms): from 72 s (1 face) to 7.2 min (13 faces) on 16 vCPUs (AMD EPYC), summing to 12 min.", "r²SCAN relaxation in a fixed cell (24 atoms, 72 k-points, spin-polarised, cell with vacuum, 4 steps): 89 s on 4 vCPUs (AMD EPYC 9R45).", "r²SCAN single point, 2 runs (spin-polarised): 66 s (12 atoms, 1,782 k-points) and 3.0 min (24 atoms, 162 k-points, cell with vacuum) on 4 vCPUs (Intel Xeon 6975P-C).", "r²SCAN single point (12 atoms, 1,782 k-points, spin-polarised): 3 s on one H100 GPU.", "r²SCAN relaxation in a fixed cell, 3 runs (spin-polarised, cell with vacuum): from 51 s (24 atoms, 72 k-points, 5 steps) to 5.4 min (72 atoms, 36 k-points, 6 steps) on 16 vCPUs (AMD EPYC), summing to 11 min.", "r²SCAN single point, 5 runs (spin-polarised): from 38 s (12 atoms, 1,890 k-points) to 5.7 min (72 atoms, 81 k-points, cell with vacuum) on 16 vCPUs, summing to 11 min.", "Together these used 9.5 vCPU-hours and 3 s of an H100.", "These runs were for 4 cuts of its faces together."]}}